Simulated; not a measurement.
{"formula": "NaCu2U2S6", "space_group": "P-1", "property": "refractive index and optical absorption", "method": {"name": "r²SCAN by independent particles, moved to HSE06's gap, without excitons, local fields, phonons or spin–orbit coupling", "program": "dft"}, "notes": ["Optical spectrum by independent particles, in the DFT code with r²SCAN, without excitons, local fields, phonons or spin–orbit coupling. Every transition is moved up by 0.18 eV, which makes the least direct gap 0.28 eV, as in HSE06. That is also its band gap.", "Coordinates of k are in the reciprocal axes of the conventional cell.", "The remaining notes are on the crystal's structure and ground state.", "A partly filled 5f shell has several states in r²SCAN, and a calculation can end in one that is up to 0.1 eV per atom above the lowest, with another gap and another ranking of the magnetic orders.", "The ground state's moments on uranium are the spins alone, without the orbital moments that spin–orbit coupling brings. The real moments on uranium, and their order, may be quite different, or they may vanish.", "r²SCAN puts the filled 5f levels of uranium too high and the empty ones too low, so the real gap may be much wider than r²SCAN's.", "r²SCAN can choose the wrong magnetic order, or give one to a crystal that really has none."], "caution": "Some of these results are doubtful; see the notes after them.", "values": {"refractive_index_at_589_nm": null, "onset_of_direct_absorption_at_1_per_μm_eV": null}, "structure": {"cell": {"a": 6.837, "b": 6.862, "c": 7.156, "alpha": 62.81, "beta": 62.54, "gamma": 63.56}, "sites": [["Na", "1a", 0, 0, 0], ["Cu", "2i", 0.45, 0.7916, 0.6208], ["U", "2i", 0.3245, 0.3332, 0.0019], ["S", "2i", 0.0964, 0.7223, 0.7637], ["S", "2i", 0.2947, 0.5433, 0.2493], ["S", "2i", 0.4379, 0.0601, 0.7589]], "relaxed_in": "r²SCAN", "starting_structure": "a calculated one from the Alexandria database"}, "ground_state": {"method": "r²SCAN", "program": "dft", "energy_above_hull_meV_per_atom": 26, "magnetic_order": "ferromagnetic", "kind_of_order_is_decided_in_this_method": false}, "notes_on_the_results": {"notes": ["The unshifted direct gap is under 0.15 eV. The dipoles grow as one over that gap, and a shift doesn't shrink them, so the absorption near the edge can be far too high. So none of the figures in these notes is given as a value.", "The transition across r²SCAN's least direct gap, at the zone-boundary point k = (0.5, 0.5, 0), is weak: its Kane energy 2|p|²/m is 0.18 eV, as a mean over polarisations. No transition at that point up to 3.0 eV higher has a mean Kane energy of 1 eV.", "Averaged over polarisations, absorption reaches 1 per μm (10⁴ cm⁻¹) at 0.28 eV, which is at the band gap of 0.28 eV, and 10 per μm at 0.56 eV. At 589 nm (2.10 eV) it is 14 per μm.", "Some polarisation reaches 1 per μm at 0.28 eV, and at 0.90 eV all of them do, a spread of 0.61 eV. The first polarisation lies at 18° from b and the last at 42° from b, 58° apart.", "Up to 7 eV, the mean ε₂, smoothed by 0.1 eV, has peaks of 12 at 0.4 eV and 6.1 at 2.5 eV.", "With the ions held, the mean permittivity is 15.94 in the static limit, for a long-wave index of 3.99 and a birefringence of 2.448. At 589 nm the mean refractive index is 3.04 (2.69 at 45° from b, 3.15 at 18° from a and 3.24 nearly perpendicular to the ab plane), with a birefringence of 0.547. That photon's energy lies above the direct gap, so the index there is the real part of a complex one, and can change fast with the wavelength. The mean index doesn't rise from 656 nm to 486, where it is 2.91 and 2.77, so it has no Abbe number.", "Sunlight (AM1.5G) offers 69.0 mA/cm² above the band gap of 0.28 eV, of which a film 500 nm thick on a mirror, with no reflection at its front, absorbs 67.8. With only the radiative loss of a perfect absorber with that gap, the film's efficiency would be 4.3%.", "The shift exceeds the gap that it corrects, so the strength of the absorption near the edge is uncertain. In a magnet one shift for all transitions is crude, and those within an ion's own shell, which colour many such crystals, are missing. With uranium, spin–orbit coupling could lower the edge by anything from almost nothing to about 1.2 eV, and no value from this spectrum is corrected for that. If p, d or f levels of uranium form a band edge, spin–orbit coupling mixes them, which can brighten a weak or forbidden transition, though not one that parity forbids, and can shrink the spread between polarisations. r²SCAN misplaces the f levels of uranium, so the transitions from or to them are unreliable.", "The remaining notes are on the crystal's structure and ground state.", "The magnetic order is undecided, since the lowest states are too close to rank with confidence."], "on_the_method": {"known_error": "Our tests don't cover a spectrum that fails its checks."}}, "run_times": {"this_property": ["HSE06 single point with band energies, 3 runs (11 atoms, 3×3×3 k-mesh, spin-polarised): from 5.2 min (bands at 7 k-points) to 14 min (bands at 10 k-points) on 16 vCPUs (Intel Xeon), summing to 27 min.", "PBEsol+U single point, 2 runs (11 atoms, 12 k-points, spin-polarised): 20 to 58 s each on 4 vCPUs (Intel Xeon).", "PBEsol+U search for the lowest filling of the orbitals (11 atoms, 12 k-points, spin-polarised, light settings): 73 s on 4 vCPUs (Intel Xeon).", "r²SCAN single point with independent-particle optics, 2 runs (11 atoms, 384 k-points, spin-polarised): 4.3 min (1 k-point for the optics, 39 empty bands) and 30 min (72 empty bands, k·p interpolation between the k-points) on 16 vCPUs (Intel Xeon).", "Together these used 17 vCPU-hours."]}}